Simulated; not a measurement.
{"formula": "C7H6F2", "space_group": "P2_1/c", "property": "electric field gradients and quadrupole couplings", "method": {"name": "r²SCAN+rVV10", "program": "dft", "known_error": "In our tests on 74 crystals, 83 quadrupole couplings of various elements lay typically 10% from the measured ones, and within 25% four times in five, though small ones can be far off."}, "notes": ["The gradients are for atoms at rest. Vzz is the tensor's principal value of largest size. A coupling is the size of eQVzz/h, for the isotope's tabulated quadrupole moment Q (Stone, IAEA, INDC(NDS)-0833, 2021). A site's number counts its element's sites in the structure's order.", "Our tests had no ²H. Where water or a CH₃, NH₃ or NH₄ group turns, a measured coupling is an average, and can be far smaller.", "The remaining notes are on the crystal's structure and ground state.", "In a crystal of molecules, the gap in r²SCAN+rVV10 was typically 35 to 45% narrower than by G₀W₀ in our tests."], "values": {"sites": {"C1": {"Vzz_1e21_V_per_m2": 3.38, "asymmetry": 0.02}, "C2": {"Vzz_1e21_V_per_m2": 3.22, "asymmetry": 0.03}, "C3": {"Vzz_1e21_V_per_m2": 3.12, "asymmetry": 0.09}, "C4": {"Vzz_1e21_V_per_m2": 3.07, "asymmetry": 0.12}, "C5": {"Vzz_1e21_V_per_m2": 3.1, "asymmetry": 0.12}, "C6": {"Vzz_1e21_V_per_m2": 2.14, "asymmetry": 0.67}, "C7": {"Vzz_1e21_V_per_m2": -5.57, "asymmetry": 0.66}, "H1": {"Vzz_1e21_V_per_m2": 2.86, "asymmetry": 0.05, "Vzz_axis": "towards a neighbouring C", "isotope": "2H", "quadrupole_coupling_size_MHz": 0.198, "highest_NQR_line_MHz": 0.151}, "H2": {"Vzz_1e21_V_per_m2": 2.83, "asymmetry": 0.05, "Vzz_axis": "towards a neighbouring C", "isotope": "2H", "quadrupole_coupling_size_MHz": 0.196, "highest_NQR_line_MHz": 0.149}, "H3": {"Vzz_1e21_V_per_m2": 2.89, "asymmetry": 0.06, "Vzz_axis": "towards a neighbouring C", "isotope": "2H", "quadrupole_coupling_size_MHz": 0.2, "highest_NQR_line_MHz": 0.153}, "H4": {"Vzz_1e21_V_per_m2": 2.83, "asymmetry": 0.06, "Vzz_axis": "towards a neighbouring C", "isotope": "2H", "quadrupole_coupling_size_MHz": 0.195, "highest_NQR_line_MHz": 0.149}, "H5": {"Vzz_1e21_V_per_m2": 2.54, "asymmetry": 0.02, "Vzz_axis": "towards a neighbouring C", "isotope": "2H", "quadrupole_coupling_size_MHz": 0.175, "highest_NQR_line_MHz": 0.132}, "H6": {"Vzz_1e21_V_per_m2": 2.84, "asymmetry": 0.06, "Vzz_axis": "towards a neighbouring C", "isotope": "2H", "quadrupole_coupling_size_MHz": 0.196, "highest_NQR_line_MHz": 0.15}, "F1": {"Vzz_1e21_V_per_m2": 27.3, "asymmetry": 0.1}, "F2": {"Vzz_1e21_V_per_m2": 27.2, "asymmetry": 0.1}}}, "structure": {"cell": {"a": 5.809, "b": 7.63, "c": 13.051, "beta": 102.72}, "sites": [["C", "4e", -0.0131, 0.0876, 0.1374], ["C", "4e", -0.0003, 0.0433, 0.2422], ["C", "4e", 0.1767, 0.1693, 0.1085], ["C", "4e", 0.1993, 0.084, 0.3184], ["C", "4e", 0.379, 0.2085, 0.1844], ["C", "4e", 0.3888, 0.168, 0.2892], ["C", "4e", 0.4033, 0.7236, 0.1284], ["H", "4e", 0.1468, 0.023, 0.7356], ["H", "4e", 0.1717, 0.5583, 0.4211], ["H", "4e", 0.1683, 0.2038, 0.0273], ["H", "4e", 0.2086, 0.0509, 0.4], ["H", "4e", 0.2683, 0.7065, 0.6588], ["H", "4e", 0.4731, 0.7265, 0.8377], ["F", "4e", 0.2971, 0.5828, 0.0706], ["F", "4e", 0.4764, 0.669, 0.5567]], "relaxed_in": "r²SCAN+rVV10", "starting_structure": "a measured one from the Crystallography Open Database"}, "ground_state": {"method": "r²SCAN+rVV10", "program": "dft", "energy_above_hull_meV_per_atom": 193, "magnetic_order": "none"}, "notes_on_the_results": {"notes": ["The remaining notes are on the crystal's structure and ground state.", "Its volume ends 7% smaller than in the measured structure from which it began. The calculation leaves out thermal and zero-point expansion."]}, "run_times": {"this_property": ["r²SCAN+rVV10 single point with electric field gradients (60 atoms, 72 k-points): 14 s on 16 vCPUs (AMD EPYC)."]}}